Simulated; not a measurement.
{"title": "Ordered monolayers of R–PO(OH)₂ (R = biphenyl-4-yl) on bare monoclinic WO₃(001)", "method": "Plane-wave PAW DFT in VASP 6.6.1, at 0 K with no vibrations. rev-vdW-DF2 relaxed the structures, and r²SCAN+rVV10, optB88-vdW and BEEF-vdW are single points on those. The three vdW-DFs use VASP's recommended PAW datasets at 500 eV, and r²SCAN+rVV10 harder ones at 600 eV. The single points have real-space projectors, a dipole correction and on a metal a finer mesh of k-points than the relaxations. Smearing is Gaussian, of 0.15 eV on a metal and otherwise 0.03, and energies are extrapolated to none. At each density, rigid molecules with extended chains were packed from random starts, the learned potential PET-MAD-S with D3 relaxed and varied the best of those, and DFT relaxed the lowest few. The free molecule is the lowest of up to four conformers, with its chain extended. A second search on the potential began from the lowest arrangements of the heads and their protons that it had found with ethyl tails.", "known_errors": "This kind of calculation missed our marks against measured monolayers, each of which was compared at its measured density, or else at the one with the lowest energy per molecule. For 33 layers the change of work function was off by 0.5 to 0.6 eV (69 to 87%, by the functional), mostly too negative, which is about as poor as guessing one value. Only 8 of those were measured from a clean face, and there rev-vdW-DF2 was off by 0.4 eV (56%). The tilts of 22 were off by 23° (109%), mostly too large. The thicknesses of 13 were off by 18%, and the densities of 18 by 19%, both mostly too small. The energies are unchecked. A second, harder search of 55 random layers found a packing over 0.1 eV lower for 3 of them, by up to 0.3 eV (16%). It moved their changes of work function, which depend strongly on the packing, by about 0.14 eV (12%) on average, and by up to 1.6 eV. Finer k-points moved 16 layers' energies by at most 0.02 eV (0.3% on average). The layer is a perfect crystal with at most three molecules in its cell, on a flat face. So small a cell can space the heads unevenly, which overstates a layer's crowding. A real layer has disordered chains, domains and pinholes, and may rebuild the face, as thiolates do on Cu, Ag and Au by binding adatoms. The search started from the stated form of the head, with acidic protons free to move, so another form may be lower. No barrier to forming the layer, or to its falling apart, was calculated. The energies leave out the entropy that a gas loses on binding, and any solvent, so they don't by themselves say which density forms. ", "face": {"name": "bare monoclinic WO₃(001)", "made": "The slab was cut from the bulk crystal, with 4 layers of octahedra, of which the lowest 2 are held. Half of the outer W keep their upright O. Its back is bare and relaxed. It keeps the lattice constants of r²SCAN+rVV10, and was relaxed again in each layer's own cell.", "caveat": "The crystal's relaxed lattice is up to 2.5% from the measured one (Acta Cryst. B 25, 1420), and the slab's W planes lie 3 to 4% further apart than in that relaxed crystal."}, "molecule": {"formula": "C₁₂H₁₁O₃P", "smiles": "OP(=O)(O)c1ccc(cc1)c1ccccc1", "R": "biphenyl-4-yl"}, "equation": "R–PO(OH)₂ → RPO₃H* + H*", "notation": "* marks what is on the face, and a negative energy is downhill from the clean face and the gas. The H* is on one of the face's anions. A tilt is from the face's normal, and the thickness runs from the clean face's highest atom to each molecule's highest, both other than H, and is averaged over the cell's molecules. The change of work function is that of the vacuum level over the face, against that under the slab. It leaves out band bending.", "layers": [{"molecules_per_nm²": 3.69, "area_per_molecule_Å²": 27.1, "molecules_in_the_cell": 2, "k_points": "2×2", "energy_of_the_equation_per_molecule_eV": {"rev-vdW-DF2": -2.59, "r²SCAN+rVV10": -2.78, "optB88-vdW": -2.99, "BEEF-vdW": -1.85}, "energy_per_area_in_rev-vdW-DF2_eV_per_nm²": -9.5, "change_of_work_function_eV": {"rev-vdW-DF2": -2.2, "r²SCAN+rVV10": -2.22, "optB88-vdW": -2.21, "BEEF-vdW": -2.2}, "tilt_of_each_tail_degrees": [29, 29], "thickness_Å": 8.7, "each_molecule's_bonds_to_the_face_Å": ["O–W 2.20", "O–W 2.20"], "packings_relaxed_with_the_potential": 476, "DFT's_other_packings_above_it_eV_per_molecule": [0.03, 0.06], "doubts": ["Some of these results are doubtful; see the notes after them."], "notes_on_the_results": {"doubts": ["Protons moved as it relaxed. In each cell the molecules have given none to the face, where by the equation they give 2. The values are of the relaxed structure."]}}, {"molecules_per_nm²": 1.84, "area_per_molecule_Å²": 54.2, "molecules_in_the_cell": 1, "k_points": "2×2", "energy_of_the_equation_per_molecule_eV": {"rev-vdW-DF2": -2.44, "r²SCAN+rVV10": -2.6, "optB88-vdW": -2.82, "BEEF-vdW": -1.87}, "energy_per_area_in_rev-vdW-DF2_eV_per_nm²": -4.5, "change_of_work_function_eV": {"rev-vdW-DF2": -1.09, "r²SCAN+rVV10": -1.1, "optB88-vdW": -1.09, "BEEF-vdW": -1.1}, "tilt_of_each_tail_degrees": [67], "thickness_Å": 4.8, "each_molecule's_bonds_to_the_face_Å": ["O–W 2.13"], "packings_relaxed_with_the_potential": 239, "DFT's_other_packings_above_it_eV_per_molecule": [0.01, 0.03], "doubts": ["Some of these results are doubtful; see the notes after them."], "notes_on_the_results": {"doubts": ["Protons moved as it relaxed. In each cell the molecules have given none to the face, where by the equation they give 1. The values are of the relaxed structure."]}}], "between_the_densities": {"molecules_per_nm²_with_the_lowest_energy_per_molecule": {"rev-vdW-DF2": 3.69, "r²SCAN+rVV10": 3.69, "optB88-vdW": 3.69, "BEEF-vdW": 1.84}, "one_density_is_within_0.05_eV_of_the_lowest_in_every_method": true, "energy_of_each_added_molecule_eV": {"from 1.84 to 3.69 per nm²": {"rev-vdW-DF2": -2.7, "r²SCAN+rVV10": -3.0, "optB88-vdW": -3.2, "BEEF-vdW": -1.8}}, "note": "An added molecule's energy is a small difference between two layers, which magnifies their errors several times."}, "structure_of_one_layer": {"molecules_per_nm²": 3.69, "cell_Å": [[5.187, 5.208, 0.0], [-5.229, 5.208, 0.0], [0.0, 0.0, 48.0]], "atoms_Å": ["O -0.80 6.32 1.00 held", "O -1.10 1.44 1.01 held", "O 2.88 4.85 2.70 held", "O -2.56 7.49 2.78 held", "O -4.86 5.13 2.78 held", "W 4.05 6.33 2.66 held", "W -1.08 6.26 2.66 held", "O -2.29 4.81 2.75 held", "O 0.05 7.77 3.19 held", "W -3.74 3.76 3.41 held", "W 1.56 3.66 3.41 held", "O 0.37 5.11 3.17 held", "O 2.63 7.51 3.17 held", "O 0.11 2.53 3.24 held", "O 4.07 5.95 4.96 held", "O -1.42 6.23 4.98 held", "O 1.92 3.69 5.10 held", "O -3.69 4.07 5.10 held", "O 0.40 7.39 6.67 held", "O -2.21 2.54 6.73 held", "O 0.05 4.71 6.72 held", "W -1.01 6.20 6.66 held", "W -1.07 1.10 6.66 held", "O 0.46 2.13 6.73 held", "O 2.63 5.15 7.22 held", "W 1.60 3.62 7.29 held", "W -3.71 3.69 7.29 held", "O -0.02 9.96 7.22 held", "O -2.19 7.70 7.23 held", "O -2.53 5.11 7.28 held", "O -0.68 6.24 8.86 held", "O -0.98 1.37 8.87 held", "O 1.50 8.46 9.00", "O 1.20 3.57 9.01", "O 3.14 4.64 10.55", "O -2.56 7.24 10.66", "O -4.63 5.14 10.66", "W 4.21 6.16 10.60", "W -1.02 6.17 10.60", "O -2.03 4.60 10.63", "O 0.01 7.75 11.12", "W 1.58 8.76 11.15", "W 1.59 3.58 11.15", "O 0.57 5.16 11.09", "O 2.66 7.22 11.08", "O 0.08 2.50 11.19", "O 4.20 5.84 12.78", "O -1.25 6.07 12.78", "O 2.00 3.59 12.87", "O -3.50 3.87 12.88", "O 0.65 7.14 14.49", "O -1.94 2.47 14.62", "O 0.13 4.50 14.61", "W -0.89 6.09 14.52", "W 4.30 6.12 14.53", "O 0.70 1.91 14.56", "O 2.71 5.09 15.00", "W 1.73 3.50 15.03", "W 1.67 8.72 15.03", "O 0.08 9.72 14.92", "O -1.94 7.66 14.93", "O -2.45 5.05 15.05", "O 1.62 8.43 16.78", "O 1.50 3.39 16.79", "O -0.59 6.13 16.71", "P -1.46 5.78 17.90", "O -2.95 6.28 17.78", "O -1.65 4.25 18.17", "C -0.75 6.38 19.43", "C -1.48 6.19 20.62", "C -0.96 6.67 21.83", "C 0.27 7.34 21.88", "C 0.99 7.51 20.68", "C 0.48 7.04 19.47", "C 0.81 7.83 23.17", "C 2.20 7.95 23.38", "C 2.70 8.37 24.61", "C 1.82 8.68 25.66", "C 0.45 8.59 25.45", "C -0.06 8.17 24.22", "H -2.38 3.79 17.64", "H -2.44 5.67 20.61", "H -1.53 6.49 22.75", "H 1.94 8.05 20.68", "H 1.04 7.18 18.55", "H 2.89 7.67 22.59", "H 3.78 8.44 24.76", "H 2.22 9.00 26.63", "H -0.25 8.85 26.26", "H -1.14 8.13 24.08", "O -0.68 -1.22 17.79", "P -1.15 0.28 17.92", "O -0.79 1.14 16.72", "O -2.69 0.11 18.19", "C -0.54 0.98 19.44", "C -0.70 0.25 20.63", "C -0.22 0.76 21.83", "C 0.43 2.00 21.88", "C 0.59 2.72 20.69", "C 0.11 2.22 19.48", "C 0.93 2.54 23.17", "C 1.05 3.92 23.39", "C 1.48 4.43 24.62", "C 1.80 3.55 25.66", "C 1.71 2.17 25.45", "C 1.28 1.67 24.22", "H -3.15 -0.62 17.65", "H -1.21 -0.72 20.61", "H -0.39 0.19 22.75", "H 1.11 3.69 20.68", "H 0.23 2.79 18.56", "H 0.77 4.62 22.60", "H 1.55 5.51 24.76", "H 2.12 3.94 26.62", "H 1.98 1.48 26.25", "H 1.24 0.59 24.08", "H 2.08 2.00 17.43", "H 0.20 8.99 17.43"]}, "run_times": ["rev-vdW-DF2 relaxation of a molecule in VASP, with the learned potential PET-MAD-S choosing the steps, 3 runs (27 atoms): 525 to 1,001 s each on 32 vCPUs (AMD EPYC).", "single points of a molecule in VASP, in rev-vdW-DF2, optB88-vdW, BEEF-vdW (27 atoms): 571 s on 32 vCPUs (AMD EPYC).", "single points of a molecule in VASP, in r²SCAN+rVV10 (27 atoms): 366 s on 32 vCPUs (AMD EPYC).", "search over packings with the learned potential PET-MAD-S and D3, 10 runs (90 to 118 atoms): 828 to 2,499 s each on 32 vCPUs (AMD EPYC, Intel Xeon).", "rev-vdW-DF2 relaxation in VASP, with the learned potential PET-MAD-S choosing the steps, 9 runs (64 to 118 atoms): 1,096 to 3,594 s each on 32 vCPUs (AMD EPYC, Intel Xeon).", "single points in VASP, in rev-vdW-DF2, optB88-vdW, BEEF-vdW, 3 runs (64 to 118 atoms): 596 to 958 s each on 32 vCPUs (AMD EPYC).", "single points in VASP, in r²SCAN+rVV10, 3 runs (64 to 118 atoms): 817 to 1,412 s each on 32 vCPUs (AMD EPYC, Intel Xeon).", "single points in VASP, in rev-vdW-DF2, with spin, 2 runs (91 to 118 atoms): 472 to 751 s each on 32 vCPUs (Intel Xeon).", "search over packings with the learned potential PET-MAD-S and D3, 10 runs (77 to 91 atoms): 427 to 1,451 s each on 16 vCPUs (AMD EPYC, Intel Xeon)."]}